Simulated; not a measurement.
{"formula": "HfTiCu3", "space_group": "P4/nmm", "property": "magnetic ground state among collinear orders", "method": {"name": "r²SCAN", "program": "dft", "known_error": "On metals with no moment on V to Ni or in an f shell in our tests, it told rightly whether a magnet has a net moment or is an antiferromagnet in 4 of 7, gave moments to 7 of 18 that have no magnetic order, and made weak magnets' moments several times too large. Its competing phases and elements may have used any of our builds. Put on one zero, their energies agreed within 0.13 meV per atom in nine of ten, but about one magnetic run in fifty ended in another state."}, "notes": ["The moments are spins alone, and a site's is that within a sphere whose radius is about 0.4 of its atom's shortest bond.", "The values with spin–orbit coupling rest on a further run, with no atom moved and the spins started along c. All the others leave it out."], "caution": "Some of these results are doubtful; see the notes after them.", "structure": {"origin_choice": 2, "cell": {"a": 3.197, "c": 14.257}, "sites": [["Hf", "2c", 0.25, 0.25, 0.1506], ["Ti", "2c", 0.25, 0.25, 0.5583], ["Cu", "2c", 0.25, 0.25, 0.3437], ["Cu", "2c", 0.25, 0.25, 0.743], ["Cu", "2c", 0.25, 0.25, 0.9584]], "relaxed_in": "r²SCAN", "starting_structure": "a calculated one, made by putting other elements into a structure from the Materials Project or the Crystallography Open Database and relaxing it with the learned potential PET-OMat"}, "values": {"magnetic_order": "antiferromagnetic", "kind_of_order_is_decided_in_this_method": false, "net_moment_μB_per_formula_unit": 0.0, "site_moments_μB": {"Hf": [0.16, -0.16]}, "with_spin_orbit": {"sizes_of_spin_moments_μB": {"Hf": 0.16}}, "without_it_on_the_same_k_points": {"sizes_of_spin_moments_μB": {"Hf": 0.16}}, "list_of_orders": [{"order": "the ground state's order (spins opposed in all of the Hf–Hf pairs at 4.85 Å and all at 10.22 Å)", "energy_meV_per_magnetic_atom": -1.7}, {"order": "spins opposed in all of the Hf–Hf pairs at 4.85 Å and none at 10.22 Å", "energy_meV_per_magnetic_atom": -1.6}, {"order": "parallel spins (0.1 μB on Hf)", "energy_meV_per_magnetic_atom": 0}, {"order": "no moments", "energy_meV_per_magnetic_atom": 11.5}]}, "ground_state": {"method": "r²SCAN", "program": "dft", "energy_above_hull_meV_per_atom": 34}, "notes_on_the_results": {"notes": ["By their coarse meshes of k-points, the list's energies can be several meV off.", "The magnetic order is undecided, since the lowest states are too close to rank with confidence. The values are for one of them. Spins are parallel out to 4.52 Å, and opposed in all of the Hf–Hf pairs at 4.85 Å and in none at 6.39 Å. The spins form alternating (001) layers, 4.3 to 10.0 Å apart. Only some starts reach its moments, and DFT often gives such a metal moments that the real one lacks, so this one's may not be real.", "This is the lowest state found from eight collinear starts. The list's distances and energies, per Hf, are from rougher runs with fewer k-points, on the structure relaxed from parallel spins. With the full k-points, and relaxed only where that promised a gain, this state lies 0.8 meV per Hf below parallel spins. Relaxing this order promised next to no gain, so its structure is the one to which the parallel start relaxed."]}}